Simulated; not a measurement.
{"formula": "Ho4Co3Ga16", "space_group": "P4/mmm", "property": "Bader charges", "method": {"name": "r²SCAN, with Bader's analysis of the density", "program": "our DFT code", "known_error": "In our tests on ten compounds of lanthanides with 4f in the core, our DFT code's charge on the lanthanide was 0.03 to 0.08 e higher than VASP's, and no other element's differed by more."}, "notes": ["Sites are numbered by element in the order of the structure's list, and are given only where an element's atoms differ by 0.05 e or more.", "A Bader charge is not an oxidation state: in a salt it's usually smaller, and in an alloy it also counts how the atoms share the space.", "Our own script averages the atoms' charges, and gives any maximum of the density on a bond between two like atoms of a non-metal or metalloid to those atoms.", "Electrons between the atoms, as in an electride, count as an atom's unless the density has a maximum there.", "The remaining notes are on the crystal's structure and ground state.", "Ho is calculated as trivalent, with its 4f electrons held in the core, so their moment and levels are left out. Its PAW file is pslibrary's, regenerated with an added f projector that was set by agreement with VASP."], "values": {"mean_charges_e": {"Ho": 1.43, "Co": -0.54, "Ga": -0.26}, "charges_of_unlike_sites_e": {"Co1": -0.49, "Co2": -0.57, "Ga1": -0.44, "Ga2": -0.52, "Ga3": -0.38, "Ga4": -0.08}, "mean_basin_volumes_Å3": {"Ho": 15.7, "Co": 14.2, "Ga": 17.7}}, "structure": {"cell": {"a": 5.953, "c": 10.958}, "sites": [["Ho", "4i", 0, 0.5, 0.1951], ["Co", "1a", 0, 0, 0], ["Co", "2e", 0, 0.5, 0.5], ["Ga", "2g", 0, 0, 0.2189], ["Ga", "2h", 0.5, 0.5, 0.1936], ["Ga", "4j", 0.2808, 0.2808, 0], ["Ga", "8r", 0.2495, 0.2495, 0.3846]], "relaxed_in": "r²SCAN", "starting_structure": "a calculated one from the Materials Project"}, "ground_state": {"method": "r²SCAN", "program": "our DFT code", "energy_above_hull_meV_per_atom": 0, "magnetic_order_without_4f_moments": "none"}, "run_times": {"this_property": ["Our DFT code, r²SCAN single point with Bader charges (23 atoms, 216 k-points): 35 s on 16 vCPUs (AMD EPYC)."]}}